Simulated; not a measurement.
{"formula": "K6O(PO4)Cl", "space_group": "F-43m", "property": "spin–orbit splittings at the band edges", "method": {"name": "r²SCAN with spin–orbit coupling", "program": "dft", "known_error": "In our tests on 11 semiconductors with no atom heavier than tellurium, r²SCAN's split-off energies were typically 5% under the measured ones (in Carrier and Wei, arXiv:cond-mat/0403409), while its gaps are usually too narrow, and its spin splittings have had only one test against measurement (Sakano et al., arXiv:1205.3005)."}, "notes": ["The bands, and so the gap, were made self-consistent with spin–orbit coupling, with no atom moved.", "The remaining notes are on the crystal's structure and ground state.", "The gap in r²SCAN is typically 20 to 30% too narrow, by our tests."], "structure": {"cell": {"a": 10.489}, "sites": [["K", "24f", 0.2395, 0, 0], ["P", "4c", 0.25, 0.25, 0.25], ["O", "4a", 0, 0, 0], ["O", "16e", 0.3356, 0.3356, 0.3356], ["Cl", "4d", 0.75, 0.75, 0.75]], "relaxed_in": "r²SCAN", "starting_structure": "a calculated one, made by putting other elements into a structure from the Materials Project or the Crystallography Open Database and relaxing it with the learned potential PET-OMat"}, "values": {"r²SCAN_gap_without_the_coupling_eV": 2.38, "r²SCAN_gap_with_the_coupling_eV": 2.37, "valence_top_at": "L", "conduction_bottom_at": "Γ", "valence_spin_splitting_meV": 0, "valence_spin_splitting_coefficient_α_eV_Å": "under 0.05", "conduction_spin_splitting_meV": 0, "conduction_spin_splitting_coefficient_α_eV_Å": "under 0.05"}, "ground_state": {"method": "r²SCAN", "program": "dft", "energy_above_hull_meV_per_atom": 66, "magnetic_order": "none"}, "notes_on_the_results": {"notes": ["Without the coupling, the valence edge at L has three levels within 99 meV. With it, the second pair of levels there lies 13 meV lower than the first, and the third 107 meV lower. The closest fit to one threefold level has a split-off energy of 21 meV. That doesn't count as a value, since unrelated levels can fit so small an energy by chance.", "Without the coupling, the conduction edge isn't a threefold level that lies clear of the other bands, so it gets no split-off energy.", "Spins at the valence edge: the band's two branches lie within 1 meV of each other. Near L they have no splitting that is linear in k, or one with a coefficient under 0.05 eV Å.", "Spins at the conduction edge: the band's two branches lie within 1 meV of each other. Near Γ they have no splitting that is linear in k, or one with a coefficient under 0.05 eV Å."]}, "run_times": {"this_property": ["r²SCAN+SOC single point with band energies (13 atoms, 3×3×3 k-mesh, with a search for the band edges over many further k-points): 19 s on 16 vCPUs (Intel Xeon)."]}}